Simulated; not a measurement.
{"reaction": "B(OMe)3 + HF → BF(OMe)2 + MeOH", "what": "Exchange of OMe in trimethoxyborane with HF, in the gas", "ligands": {"OMe": "methoxo"}, "about": "Each species is calculated as one uncharged molecule in vacuum, in its lowest form found, whatever its form in a real solid, liquid or vapour. Molecules are chosen to fill series, and some have never been made.", "series": ["Exchange of OMe in M(OMe)3 with HF, in the gas", "Exchange of X in BX3 with HF, in the gas", "Exchange of OMe in B(OMe)3 with a co-reactant, in the gas"], "method": {"program": "The DFT code, in Gaussian basis sets, with all electrons and scalar relativity (X2C).", "structures": "Shapes, conformers and spins were searched with the learned potential OrbMol-v2. The lowest few of each spin were then relaxed in PBE0-D3(BJ), which also gave the harmonic vibrations. That used x2c-TZVPPall on C and H, and the energies' basis on other atoms.", "energies": "Single points on those structures, each with a search for lower electronic states, in x2c-TZVPPall (quadruple zeta from K on) with added diffuse functions, and with no counterpoise correction. Open shells are unrestricted, and so is a singlet where that lowers it. Each species has the spin that is lowest in ωB97M-V, which is the main method. ωB97M(2) is a double hybrid.", "CCSD(T)": "On restricted Hartree–Fock orbitals, in x2c-TZVPPall, plus MP2's change on going to x2c-QZVPPall with added diffuse functions. Hf to Hg instead have cc-pwCVTZ-PP and cc-pwCVQZ-PP, with core potentials. The valence is correlated, with any shells just under it, and the rest is frozen. It isn't extrapolated to a complete basis.", "thermal_terms": "An ideal gas at 1 bar, of rigid rotors with PBE0-D3(BJ)'s unscaled harmonic vibrations. The entropy of modes under about 100 cm⁻¹ is damped by Grimme's formula. Only one conformer counts, so entropies and free energies of floppy molecules are rough. All the methods share these terms, and the spin–orbit shift.", "charges_and_bond_orders": "Intrinsic charges and spin populations come from the DFT code's own form of intrinsic atomic orbitals, and bond orders are Wiberg–Mayer indices in similar orbitals.", "spin_orbit_coupling": "Only degenerate radicals' first-order lowering is counted, from their PBE0 orbitals, or for a free atom from the DFT code's built-in PBE atom."}, "check_against_measurements": "This reaction counts as unchecked, as the check had too few cases like it. On 30 measured exchange enthalpies (nearly all the mean, per ligand, of replacing all of a centre's halides, methyls or hydrides with HF or water), ωB97M-V is off by a mean of 5 kJ/mol (11%), and passes the marks that were set beforehand.", "check_of_the_search": "Of 139 random reactions that were searched again, with 2.5 times the effort and other random starts, 0 of 263 species and 2 of 32 saddles came out over 4 kJ/mol lower. The largest fall in a barrier was 41 kJ/mol (13%). The reaction enthalpies moved by a mean of 0.1 kJ/mol (0.04%). That leaves out 1 whose repeat hadn't ended.", "products_less_reactants": {"enthalpy_at_298_K_kJ_per_mol": {"ωB97M-V": -11.7, "PBE0-D3(BJ)": -11.9, "r²SCAN-D4": -14.3, "ωB97M(2)": -10.0, "CCSD(T)": -8.9}, "agreement": "The 5 values agree on its sign. They span 5 kJ/mol, or 46% of ωB97M-V's.", "its_parts_kJ_per_mol": {"ωB97M-V electronic energy": -13.7, "spin–orbit shift": 0.0, "PBE0-D3(BJ) zero-point energy": 4.4, "heating to 298 K": -2.4}, "PBE0-D3(BJ)_entropy_at_298_K_J_per_mol_K": 38, "ωB97M-V_Gibbs_energy_at_1_bar_kJ_per_mol": {"298 K": -23, "500 K": -31, "700 K": -39}, "D3(BJ)_dispersion's_part_of_PBE0's_value_kJ_per_mol": 4.2}, "barrier": {"path": "One step, in the reactant's spin, in which one molecule of the co-reactant binds to the centre, and passes a hydrogen to the leaving ligand's donor atom. No other mechanism was searched, and one may be faster. Any complex of the two reactants isn't calculated here. Where a Lewis acid meets a base such as NH3 or H2O, the barrier from their complex can be higher by 100 kJ/mol or more.", "search": "It's the lowest found in 32 tries with the learned potential OrbMol-v2, refined in PBE0-D3(BJ). Only the potential's own saddle, which lies close by, was followed downhill to both sides.", "check_against_measurements": "This kind of step is unchecked, as the check had no such case. A check on 9 measured activation energies (of β-hydride elimination from alkyls of B, Al and Ga, and of the decay of SiH4, Si2H6 and GeH4) missed its marks, as only 5 gave a saddle in PBE0. With ωB97M-V added for such saddles, 9 of the same cases give one, and ωB97M-V is off by a mean of 10 kJ/mol (6.3%), and most on Si2H6, whose saddle lies under its products. Its changes between like molecules are 83% off, and too few are clear for a verdict.", "from_the_separate_reactants_to_the_saddle_without_tunnelling": {"enthalpy_at_298_K_kJ_per_mol": {"ωB97M-V": 66.2, "PBE0-D3(BJ)": 65.3, "r²SCAN-D4": 56.6, "ωB97M(2)": 72.0, "CCSD(T)": 75.5}, "agreement": "The 5 values agree on its sign. They span 19 kJ/mol, or 29% of ωB97M-V's.", "its_parts_kJ_per_mol": {"ωB97M-V electronic energy": 70.8, "spin–orbit shift": 0.0, "PBE0-D3(BJ) zero-point energy": 1.3, "heating to 298 K": -5.9}, "PBE0-D3(BJ)_entropy_at_298_K_J_per_mol_K": -138, "ωB97M-V_Gibbs_energy_at_1_bar_kJ_per_mol": {"298 K": 107, "500 K": 135, "700 K": 163}, "D3(BJ)_dispersion's_part_of_PBE0's_value_kJ_per_mol": -5.3}, "saddle_in_PBE0-D3(BJ)": {"imaginary_wavenumber_cm⁻¹": 909, "breaking": [{"bond": "F–H", "length_Å": 1.209, "order": 0.32}, {"bond": "B–O", "length_Å": 1.521, "order": 0.7}], "forming": [{"bond": "O–H", "length_Å": 1.148, "order": 0.45}, {"bond": "B–F", "length_Å": 1.777, "order": 0.36}], "moving_hydrogen's_intrinsic_charge_e": 0.44, "centre's_intrinsic_charge_e": 0.72, "atoms_Å": "B 0.000 0.000 0.000; C 2.219 0.899 0.035; O 0.948 0.797 -0.570; H 2.783 1.657 -0.506; H 2.754 -0.053 -0.025; H 2.135 1.190 1.084; C -1.540 1.108 -1.697; O -1.344 0.102 -0.703; H -2.523 0.948 -2.135; H -0.765 1.054 -2.461; H -1.503 2.083 -1.217; C -0.951 -1.072 1.950; O -0.002 -0.226 1.344; H -0.797 -1.026 3.028; H -1.973 -0.752 1.727; H -0.821 -2.104 1.615; F -0.004 -1.586 -0.801; H -0.980 -0.924 -1.065"}}, "rates": {"method": "Transition-state theory for this one path, with no tunnelling or recrossing, for a free precursor molecule in 100 Pa of the co-reactant. It's capped where the step or its reverse would outrun the collisions of hard spheres 5 Å across. Where the two bind by over about 90 kJ/mol, most of the precursor can be held as their complex, and reacts more slowly than this. It's the forward rate alone, in the high-pressure limit, so a small molecule at a reactor's pressure can be far slower, and a surface far faster. The rates aren't checked against measurements, and an error of 10 kJ/mol changes one 8-fold at 300 °C. The methods share their entropies, whose error can be tenfold too, and isn't in the spread.", "200 °C": {"log10_of_the_rate_per_s": {"ωB97M-V": -4.5, "PBE0-D3(BJ)": -4.4, "r²SCAN-D4": -3.5, "ωB97M(2)": -5.2, "CCSD(T)": -5.6}, "spread_across_methods_in_powers_of_ten": 2.1, "in_ωB97M-V": {"set_by": "the saddle", "ΔH_kJ_per_mol": 65, "log10_of_the_prefactor_of_exp(−ΔH/RT)_per_s": 2.6}}, "300 °C": {"log10_of_the_rate_per_s": {"ωB97M-V": -3.2, "PBE0-D3(BJ)": -3.1, "r²SCAN-D4": -2.3, "ωB97M(2)": -3.7, "CCSD(T)": -4.0}, "spread_across_methods_in_powers_of_ten": 1.7, "in_ωB97M-V": {"set_by": "the saddle", "ΔH_kJ_per_mol": 65, "log10_of_the_prefactor_of_exp(−ΔH/RT)_per_s": 2.7}}, "400 °C": {"log10_of_the_rate_per_s": {"ωB97M-V": -2.2, "PBE0-D3(BJ)": -2.2, "r²SCAN-D4": -1.5, "ωB97M(2)": -2.7, "CCSD(T)": -3.0}, "spread_across_methods_in_powers_of_ten": 1.5, "in_ωB97M-V": {"set_by": "the saddle", "ΔH_kJ_per_mol": 65, "log10_of_the_prefactor_of_exp(−ΔH/RT)_per_s": 2.8}}}, "species": [{"species": "B(OMe)3", "name": "trimethoxyborane", "formula": "C3H9BO3", "spin": "singlet", "starts_relaxed": {"by the learned potential": 32, "by DFT, until clearly higher": 1}, "in_PBE0-D3(BJ)": {"bonds_to_the_centre": [{"ligand": "OMe", "count": 3, "distances_Å": {"B–O": 1.363}, "bond_order": 1.07, "relaxed_force_constant_N_per_m": 614, "ligand's_intrinsic_charge_e": -0.23}], "angles_degrees": {"O–B–O": [120]}, "centre's_charge_e": {"intrinsic": 0.69, "Bader": 2.38}, "dipole_moment_D": 0.0, "highest_filled_level_eV": -8.16, "orbital_gap_eV": 8.04, "zero_point_energy_kJ_per_mol": 350.1, "entropy_at_298_K_J_per_mol_K": 385, "strongest_harmonic_infrared_bands_[cm⁻¹,km/mol]": [[1087, 145], [1401, 933], [1523, 441], [3042, 162], [3111, 87]], "atoms_Å": "B 0.000 0.000 0.000; C 2.308 0.672 0.019; O 1.034 0.664 -0.589; H 2.973 1.254 -0.617; H 2.704 -0.341 0.121; H 2.270 1.127 1.011; C -1.433 0.675 -1.808; O -1.229 -0.006 -0.588; H -2.476 0.538 -2.091; H -0.791 0.276 -2.596; H -1.227 1.743 -1.704; C -0.875 -1.346 1.789; O 0.195 -0.658 1.177; H -0.497 -1.791 2.709; H -1.696 -0.668 2.029; H -1.259 -2.136 1.140"}}, {"species": "HF", "name": "hydrogen fluoride", "formula": "HF", "smiles": "F", "spin": "singlet"}, {"species": "BF(OMe)2", "name": "fluorodimethoxyborane", "formula": "C2H6BFO2", "spin": "singlet", "starts_relaxed": {"by the learned potential": 32, "by DFT, until clearly higher": 2}, "in_PBE0-D3(BJ)": {"bonds_to_the_centre": [{"ligand": "F", "count": 1, "distances_Å": {"B–F": 1.336}, "bond_order": 0.92, "relaxed_force_constant_N_per_m": 628, "ligand's_intrinsic_charge_e": -0.38}, {"ligand": "OMe", "count": 2, "distances_Å": {"B–O": 1.348}, "bond_order": 1.11, "relaxed_force_constant_N_per_m": 666, "ligand's_intrinsic_charge_e": -0.21}], "angles_degrees": {"F–B–O": [118, 121], "O–B–O": [122]}, "centre's_charge_e": {"intrinsic": 0.81, "Bader": 2.41}, "dipole_moment_D": 2.04, "highest_filled_level_eV": -8.53, "orbital_gap_eV": 8.35, "zero_point_energy_kJ_per_mol": 244.2, "entropy_at_298_K_J_per_mol_K": 358, "strongest_harmonic_infrared_bands_[cm⁻¹,km/mol]": [[1402, 308], [1427, 433], [1503, 93], [1540, 367], [3048, 89]], "atoms_Å": "B 0.000 0.000 0.000; F 1.157 -0.294 -0.600; C -1.159 0.583 2.013; O 0.033 0.265 1.322; H -0.897 0.750 3.056; H -1.882 -0.233 1.948; H -1.618 1.488 1.608; C -1.161 -0.255 -2.092; O -1.157 0.028 -0.704; H -0.815 -1.271 -2.287; H -2.187 -0.153 -2.442; H -0.525 0.444 -2.639"}}, {"species": "MeOH", "name": "methanol", "formula": "CH4O", "smiles": "CO", "spin": "singlet"}], "run_times": ["search over shapes, conformers and spins, with the learned potential OrbMol-v2, 4 runs (2 to 16 atoms): 10 to 51 s each on 4 vCPUs (AMD EPYC).", "PBE0-D3(BJ) relaxations and vibrations, in the DFT code (16 atoms): 41 s on 8 vCPUs (AMD EPYC).", "single points in four functionals, with PBE0's charges and bond orders, in the DFT code, 2 runs (16 to 18 atoms): 39 to 42 s each on 8 vCPUs (AMD EPYC).", "PBE0-D3(BJ) relaxations and vibrations, in the DFT code, 3 runs (2 to 12 atoms): 4 to 42 s each on 4 vCPUs (AMD EPYC).", "single points in four functionals, with PBE0's charges and bond orders, in the DFT code, 3 runs (2 to 12 atoms): 9 to 40 s each on 4 vCPUs (AMD EPYC).", "CCSD(T) in a triple-zeta basis, and MP2 in a quadruple-zeta one, in the DFT code, 3 runs (12 to 18 atoms): 33 to 187 s each on 16 vCPUs (AMD EPYC).", "CCSD(T) in a triple-zeta basis, and MP2 in a quadruple-zeta one, in the DFT code, 2 runs (2 to 6 atoms): 3 to 5 s each on 4 vCPUs (AMD EPYC).", "search for the saddle point, with the learned potential OrbMol-v2 (18 atoms): 266 s on 4 vCPUs (AMD EPYC).", "PBE0-D3(BJ) saddle search and vibrations, in the DFT code (18 atoms): 39 s on 8 vCPUs (AMD EPYC)."]}